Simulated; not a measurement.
{"formula": "SrSn4Se8", "space_group": "R-3m", "property": "orbital make-up of the electronic states", "method": {"name": "r²SCAN+rVV10, with Löwdin's projections of the states", "program": "our DFT code", "known_error": "In our tests on 61 crystals, our DFT code and VASP agreed within 0.05 eV on a centre and 1 point on a share nine times in ten, but another choice of orbitals often changes a share by 10 to 60% of itself, and typically moves a centre by 0.1 eV, or by 0.3 for an early metal's d and 0.7 for a metal's p."}, "notes": ["Our DFT code projects the states on free atoms' orbitals, made orthogonal by Löwdin's method, and our own script averages over energy, so counts and shares are approximate.", "A shell's centre is the mean energy of the middle 80% of its filled states, over all its element's atoms, and its marks are the means around their 10% and 90% points. Its count includes its share of the bonds, so a formally empty shell has one too.", "Energies are from the Fermi level, and states are counted down to −17 eV. A shell may have gaps between its marks, so its centre is a mean and needn't be a level. Weight in a distant band can pull a mark far out, and the centre too.", "Densities of states are of both spins, and are converged to about 5%, except beside narrow peaks and in dips. Those at the Fermi level are averaged over about 0.1 eV, so beside a steep edge they take in its tail.", "The rest of the states lies in shells that aren't named, such as most elements' outer s, or in no orbital, as between the atoms. Most metals' empty p shells aren't projected on, so their neighbours' counts and shares take in part of that weight.", "The empty d shell of Sr is projected on for the shares, and not for the counts.", "The d shell of Sr is wide enough to take in part of the neighbours' states, so its weight at the Fermi level can be too high.", "These states are calculated without spin–orbit coupling, which would split Se 4p and Sn 5p."], "structure": {"cell": {"a": 7.835, "c": 22.345}, "sites": [["Sr", "3a", 0, 0, 0], ["Sn", "3b", 0, 0, 0.5], ["Sn", "9d", 0.5, 0, 0.5], ["Se", "6c", 0, 0, 0.2368], ["Se", "18h", 0.164, 0.836, 0.0951]], "relaxed_in": "r²SCAN+rVV10", "starting_structure": "a calculated one from the Alexandria database"}, "values": {"filled_shells": {"Sn 5s": {"electrons_per_atom": 1.4, "centre_eV": -7.69, "lower_mark_eV": -12.6, "upper_mark_eV": -2.1}, "Sn 5p": {"electrons_per_atom": 2.0, "centre_eV": null, "lower_mark_eV": null, "upper_mark_eV": -2.9}, "Se 4p": {"electrons_per_atom": 4.6, "centre_eV": -3.12, "lower_mark_eV": -6.1, "upper_mark_eV": -1.7}}, "states_at_the_fermi_level_per_eV_per_atom": 0.4, "mean_states_per_eV_per_atom_in_ranges_from_the_fermi_level": {"−1.5 to 0 eV": 0.11, "−0.3 to 0 eV": 0.33, "0 to 0.3 eV": 0.42, "0 to 1.5 eV": 0.31}, "shares_at_the_fermi_level_percent": {"Se 4p": 55, "Sn 5s": 32, "Sr 4d": 6, "Sn 5p": 2, "the rest": 5}, "states_at_the_fermi_level_per_eV_per_atom_of_its_element": {"Sr 4d": 0.31, "Sn 5s": 0.43, "Sn 5p": 0.021, "Se 4p": 0.36}}, "ground_state": {"method": "r²SCAN+rVV10", "program": "our DFT code", "energy_above_hull_meV_per_atom": 84, "magnetic_order": "none"}, "notes_on_the_results": {"notes": ["Part of Sn 5p lies far down, among the s bands, which pull its lower mark down to −13.8 eV, and can pull its centre too, which comes out at −5.93 eV, so neither is given as a value.", "Within 1.5 eV of the Fermi level the density of states, per eV and atom and averaged over about 0.1 eV, is highest (0.62) at +0.80 eV. It stays above half of that from −0.18 to +0.93 eV. Within 1.5 eV of the Fermi level it is lowest (0.000) at the upper end of that range."]}, "run_times": {"this_property": ["Our DFT code, r²SCAN+rVV10 single point with density of states, 2 runs (13 atoms, 6×6×6 k-mesh, 10×10×10 k-mesh for the density of states): 38 to 43 s each on 16 vCPUs (AMD EPYC).", "Of these, the runs added for the analysis of the shells (methods run: r²SCAN+rVV10) used 11 vCPU-minutes.", "Of these, the runs added for the analysis of the Fermi level (methods run: r²SCAN+rVV10) used 10 vCPU-minutes.", "A calculation may also rest on runs that weren't added for it."]}}